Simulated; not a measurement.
{"formula": "KCu2FeCl6", "space_group": "P-1", "property": "relaxed structure and formation energy", "method": {"name": "r²SCAN+U+rVV10 (U = 2.5 eV on Fe)", "program": "dft", "known_error": "On oxides and halides with a U in our tests, it missed measured formation enthalpies by 0.03 eV per atom and volumes by 2% on average. Its competing phases and elements may have used any of our builds. Put on one zero, their energies agreed within 0.13 meV per atom in nine of ten, but about one magnetic run in fifty ended in another state."}, "notes": ["A learned potential took the relaxation's first steps, and DFT finished it. No distortion of lower symmetry was looked for, except any that an order of spins or orbitals brings, so the crystal may be unstable against one.", "The hull is built from a list of measured and predicted phases of these elements, in the same method. Most of those were relaxed by a learned potential and then loosely by DFT, which in a few left the potential's cell as it was.", "The energies of the metals with a U, and of O₂, F₂ and Cl₂, each have a shift that is fitted to measured formation enthalpies.", "A label such as Cu1 counts that element's sites, in the structure's order.", "The formation energy is relative to bcc K, fcc Cu, Fe's fitted energy and Cl₂'s fitted energy.", "Our list of phases has no other structure of this formula, so none was compared.", "r²SCAN binds monovalent Cu in halides too weakly against divalent Cu and the metal, by 0.3 to 0.5 eV for each Cu atom in our tests against measurement. So it makes the real CuCl, CuBr and CuI unstable, and halides with less Cu too stable.", "r²SCAN+U+rVV10 can choose the wrong magnetic order, or give one to a crystal that really has none.", "With a U, an order of the d orbitals can distort a crystal far more than it really does."], "caution": "Some of these results are doubtful; see the notes after them.", "values": {"formation_energy_eV_per_atom": -1.142, "energy_above_hull_meV_per_atom": 34, "band_gap_eV": 0.0, "states_at_fermi_level_per_eV_per_atom": 0.11, "unenhanced_sommerfeld_coefficient_mJ_per_K2_per_mol_of_atoms": 0.25, "density_g_per_cm3": 3.26, "volume_Å3_per_atom": 22.16, "magnetic_order": "ferromagnetic", "kind_of_order_is_decided_in_this_method": false, "net_moment_μB_per_formula_unit": 5.0, "dimensions_of_bonding": 3, "is_polar": false, "nearest_neighbours_Å": {"Cu–Cl": 2.23, "Fe–Cl": 2.38, "K–Cl": 3.21}, "neighbours": {"K": "9 Cl (8 at 3.21 to 3.39 and 1 at 3.89 Å) and 1 Cu at 3.57 Å [1 more Cl at 4.05 Å]", "Cu1": "5 Cl at 2.28 to 2.44 Å [CuCl₅ square pyramid]", "Cu2": "4 Cl at 2.23 to 2.45 Å [CuCl₄, with angles of 93 to 124°]", "Fe": "6 Cl at 2.38 to 2.61 Å [FeCl₆ octahedron, angles 79 to 98°]", "Cl1": "2 Fe at 2.41 and 2.55 Å (88° apart) and 2 K at 3.21 and 3.30 Å", "Cl2": "1 Fe at 2.38 Å, 1 Cu at 2.44 Å (Fe–Cl–Cu 121°) and 2 K at 3.33 and 3.38 Å", "Cl3": "2 Cu at 2.29 and 2.45 Å, 1 Fe at 2.61 Å and 2 K at 3.31 and 3.34 Å", "Cl4": "2 Cu at 2.26 and 2.37 Å, 1 Fe at 2.46 Å and 1 K at 3.39 Å", "Cl5": "2 Cu at 2.36 and 2.41 Å and 1 Fe at 2.57 Å", "Cl6": "2 Cu at 2.23 and 2.28 Å (114° apart) and 2 K at 3.36 and 3.89 Å"}, "shortest_distances_of_other_pairs_Å": {"Cu–Cu": 3.21, "Cu–Fe": 3.38, "Fe–Fe": 3.44}, "lowest_mixture_of_other_formulas": [{"formula": "KFeCl3", "space_group": "Pnma", "share_of_atoms": 0.5, "formation_energy_eV_per_atom": -1.671, "structure_is_from": "the Materials Project"}, {"formula": "Cu3Cl4", "space_group": "I-42m", "share_of_atoms": 0.35, "formation_energy_eV_per_atom": -0.661, "structure_is_from": "OQMD"}, {"formula": "CuCl2", "space_group": "C2/m", "share_of_atoms": 0.15, "formation_energy_eV_per_atom": -0.73, "structure_is_from": "the Materials Project"}], "energy_above_that_mixture_meV_per_atom": 34}, "structure": {"cell": {"a": 7.059, "b": 7.867, "c": 9.06, "alpha": 112.29, "beta": 97.44, "gamma": 102}, "sites": [["K", "2i", 0.0504, 0.3539, 0.2274], ["Cu", "2i", 0.4821, 0.0665, 0.3339], ["Cu", "2i", 0.4843, 0.3354, 0.0651], ["Fe", "2i", 0.1294, 0.1239, 0.7012], ["Cl", "2i", 0.0386, 0.7781, 0.4878], ["Cl", "2i", 0.1385, 0.9375, 0.1749], ["Cl", "2i", 0.2426, 0.46, 0.9484], ["Cl", "2i", 0.344, 0.0313, 0.8762], ["Cl", "2i", 0.4599, 0.1931, 0.6161], ["Cl", "2i", 0.4729, 0.6451, 0.6806]], "relaxed_in": "r²SCAN+U+rVV10 (U = 2.5 eV on Fe)", "before_relaxation": {"source": "a calculated one from the Alexandria database", "space_group": "C2/c", "cell": {"a": 13.426, "b": 11.837, "c": 7.677, "beta": 116.2}, "sites": [["K", "4e", 0, 0.185, 0.25], ["Cu", "8f", 0.1842, 0.4583, 0.1856], ["Fe", "4e", 0, 0.8194, 0.25], ["Cl", "8f", 0.1132, 0.0715, 0.6776], ["Cl", "8f", 0.1125, 0.2826, 0.0065], ["Cl", "8f", 0.159, 0.4164, 0.4501]]}}, "notes_on_the_results": {"notes": ["The states at the Fermi level are averaged over about 0.1 eV. Its bands overlap so little that this average may be what gives it most of them, so they and the Sommerfeld coefficient are only rough.", "The crystal's relaxation moved far from the starting structure.", "The crystal's relaxation began in space group C2/c with 20 atoms in the primitive cell, and didn't keep that symmetry.", "Through its 5 Cl, Cu1 shares edges with 1 Cu and 1 Fe, and corners with 2 Cu (Cu–Cl–Cu 114°) and 2 Fe. Through its 4 Cl, Cu2 shares edges with 1 Cu and 1 Fe, and corners with 2 Cu (Cu–Cl–Cu 114°) and 1 Fe. Through its 6 Cl, Fe shares edges with 2 Cu and 1 Fe, and corners with 3 Cu. That count leaves out K.", "The magnetic order is undecided, since the lowest states are too close to rank with confidence.", "The gap depends on the order: in r²SCAN+U+rVV10 and on the same k-points, another state, with opposed spins and no net moment, has a gap of 0.21 eV.", "Occupations of the d shells' natural orbitals, out of 1 for each spin, with U = 2.5 eV on Fe: Fe, majority 1.00 × 5 and minority 0.98, 0.14, 0.09, 0.04, 0.03.", "The electrons with a U may settle in several states, and this is the lowest that a search found in this cell. The orbitals with a U have less symmetry than the starting structure, and the atoms were free to follow.", "Any gap is under 0.05 eV, as the valence and conduction bands touch or nearly do. They are at most 0.01 eV apart.", "The crystal comes out as a metal with its U, which suits insulators: a U favours moments, and an order of charges or orbitals that would open a gap can be missed."]}, "run_times": {"relaxation_and_ground_state": ["The learned potential PET-OMat, first guess at the structure, which DFT may not use (20 atoms): 10 s on 4 vCPUs (AMD EPYC).", "r²SCAN+U+rVV10 single point, 100 runs: from 7 s (20 atoms, 18 k-points, spin-polarised) to 19 min (20 atoms, 288 k-points, spin-polarised) on 16 vCPUs, summing to 2.7 h.", "r²SCAN+U+rVV10 search for the lowest filling of the orbitals, 3 runs (20 atoms, spin-polarised, light settings): from 68 s to 23 min (both of those: 8 k-points) on 4 vCPUs (Intel Xeon), summing to 30 min.", "r²SCAN+U+rVV10 relaxation, 15 runs (spin-polarised): from 13 s (20 atoms, 36 k-points, 2 steps) to 22 min (40 atoms, 40 k-points, 37 steps) on 16 vCPUs, summing to 99 min.", "r²SCAN+U+rVV10 single point (40 atoms, 24 k-points, spin-polarised, light settings): 7.0 min on 16 vCPUs (Intel Xeon).", "r²SCAN+U+rVV10 single point with band energies, 3 runs (20 atoms, 288 k-points, spin-polarised): from 80 s (bands at 304 k-points) to 3.4 min (bands at 7 k-points) on 16 vCPUs, summing to 7.2 min.", "Together these used 76 vCPU-hours."]}}